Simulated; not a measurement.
{"material": "amorphous Fe₆₆B₁₈Hf₁₆", "nominal_atomic_percent": {"B": 18.0, "Fe": 66.0, "Hf": 16.0}, "how_its_cells_were_made": "The learned potential PET-OMat-S 1.0 cooled 4 melts of about 100 atoms (starting temperature 3600 to 3800 K) at 100 to 110 K/ps, with its pressure corrected to DFT's, to 45% of their starting temperature, and then to 300 K in a few ps. VASP, in r²SCAN at one k-point, with collinear spin from a ferromagnetic start, then relaxed each glass's atoms and volume at 0 K. So fast a quench leaves more disorder than a real glass has, and the composition may really crystallise or unmix.", "cell": "Number 1 of 4. One cell's values scatter about the glass's.", "atoms_in_the_cell": {"B": 18, "Fe": 66, "Hf": 16}, "structure": {"method": "A learned potential's quench, relaxed in r²SCAN by VASP.", "cubic_cell_side_angstrom": 10.679, "positions_angstrom": {"B": [[3.34, 8.76, 2.78], [0.97, 3.11, 7.36], [2.45, 9.94, 7.65], [2.16, 7.88, 1.9], [3.25, 4.2, 8.87], [0.23, 9.04, 5.32], [0.43, 7.97, 6.8], [4.16, 1.77, 6.7], [5.5, 10.31, 4.65], [8.42, 3.37, 9.03], [6.71, 8.12, 2.35], [10.01, 6.52, 0.62], [3.25, 4.63, 4.64], [5.03, 1.21, 5.23], [6.4, 4.67, 7.55], [8.98, 1.67, 6.19], [7.19, 1.2, 0.76], [10.22, 2.85, 1.86]], "Fe": [[8.67, 7.98, 10.51], [4.01, 10.43, 6.3], [2.99, 3.53, 6.89], [10.35, 6.63, 9.08], [4.96, 2.93, 8.33], [7.54, 5.09, 5.72], [3.53, 10.44, 3.93], [8.42, 5.11, 7.87], [9.25, 4.7, 1.88], [5.58, 10.54, 10.62], [2.14, 1.28, 7.29], [1.37, 10.34, 9.55], [4.33, 4.11, 2.61], [7.51, 2.76, 7.22], [7.2, 9.59, 9.01], [1.67, 8.14, 8.39], [7.18, 1.69, 9.4], [7.35, 9.59, 3.95], [3.53, 8.43, 0.28], [5.23, 9.55, 2.48], [0.36, 10.05, 7.12], [0.56, 1.54, 0.4], [1.6, 0.04, 5.29], [3.71, 0.45, 9.03], [8.93, 2.68, 0.22], [4.99, 5.87, 4.25], [7.02, 7.15, 4.15], [6.99, 4.67, 3.42], [2.67, 2.72, 1.47], [8.57, 7.3, 2.08], [8.27, 10.64, 7.24], [2.75, 6.36, 9.45], [9.85, 9.1, 8.85], [1.54, 4.96, 8.12], [6.57, 4.17, 9.61], [1.22, 4.44, 5.58], [0.73, 7.11, 4.89], [7.15, 0.94, 5.34], [9.57, 0.03, 5.0], [0.4, 2.02, 5.63], [2.22, 2.46, 9.44], [5.78, 0.67, 7.75], [7.6, 9.82, 1.46], [2.34, 8.66, 5.94], [4.68, 7.23, 2.28], [10.33, 4.03, 8.79], [8.84, 0.15, 10.36], [5.89, 6.66, 6.41], [8.72, 5.18, 10.32], [2.89, 5.88, 1.36], [1.18, 7.52, 0.06], [9.64, 8.62, 3.66], [4.98, 2.09, 0.14], [6.87, 3.26, 1.3], [4.67, 5.44, 8.2], [1.43, 9.06, 3.5], [6.14, 8.33, 0.32], [6.36, 9.19, 6.34], [10.51, 5.98, 6.78], [4.55, 8.3, 4.83], [4.8, 6.47, 10.36], [8.88, 1.09, 2.04], [0.44, 6.78, 2.33], [9.69, 3.68, 6.48], [4.09, 4.22, 0.0], [2.73, 6.66, 3.75]], "Hf": [[0.65, 1.04, 3.03], [6.62, 5.84, 1.21], [8.78, 2.78, 4.05], [9.44, 5.77, 4.24], [10.13, 1.51, 8.44], [3.05, 6.3, 6.42], [7.02, 6.89, 8.82], [5.43, 3.58, 5.58], [3.0, 2.23, 4.46], [1.22, 4.27, 3.1], [10.52, 9.37, 1.17], [5.8, 1.43, 2.89], [4.47, 8.55, 8.32], [8.76, 8.06, 6.29], [3.01, 0.14, 1.18], [0.83, 4.57, 0.2]]}}, "density": {"method": "The volume that VASP's r²SCAN gave after the learned potential's quench.", "known_error": "Against 31 measured amorphous metals it was 3% high on average, and its root-mean-square error in a change was 9%.", "g_per_cm3": 9.19}}